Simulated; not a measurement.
{"formula": "BaWTeO5F2", "space_group": "P2_1/c", "property": "point defect", "of": {"defect": "O on F's site", "site": ["F", "4e", 0.4163, 0.0309, 0.5999]}, "method": {"name": "DD-RSH-CAM supercell at one k-point, with the atoms held where r²SCAN left them after a search in PBEsol, and corrected for its size", "program": "VASP 6.6.1, with our DFT code for the band gap and the permittivities, and pydefect 0.10.1 for the correction"}, "notes": ["Only the nearest neighbours are listed, so longer bonds may be left out.", "The remaining notes are on the crystal's structure and ground state.", "In a wide-gap oxide of Ti, V, Nb, Ta, Mo or W, the gap in r²SCAN is typically 0 to 15% below the measured edge of absorption, by our tests."], "caution": "Some of these results are doubtful; see the notes after them.", "structure": {"cell": {"a": 5.488, "b": 9.968, "c": 12.33, "beta": 115.14}, "sites": [["Ba", "4e", 0.0793, 0.044, 0.3378], ["W", "4e", 0.3875, 0.2349, 0.641], ["Te", "4e", 0.4287, 0.6114, 0.5714], ["O", "4e", 0.2657, 0.736, 0.7684], ["O", "4e", 0.2885, 0.0984, 0.15], ["O", "4e", 0.2925, 0.1617, 0.7588], ["O", "4e", 0.2897, 0.5147, 0.408], ["O", "4e", 0.4083, 0.2495, 0.9852], ["F", "4e", 0.0002, 0.6715, 0.9718], ["F", "4e", 0.4163, 0.0309, 0.5999]], "relaxed_in": "r²SCAN", "starting_structure": "a measured one from the Crystallography Open Database"}, "values": {"host_band_gap_eV": 5.9, "stable_charges": [1, 0, -1], "transition_levels": [{"charges": "+1/0", "above_valence_band_eV": 2.14, "below_conduction_band_eV": 3.76}, {"charges": "0/-1", "above_valence_band_eV": 2.33, "below_conduction_band_eV": 3.57}]}, "ground_state": {"method": "r²SCAN", "program": "our DFT code", "energy_above_hull_meV_per_atom": 0, "magnetic_order": "none"}, "notes_on_the_results": {"notes": ["Charges from +1 to −1 were calculated, in a supercell of 80 atoms whose images lie 11.0 Å apart. There, at one mean-value k-point, away from Γ, VASP relaxed ten defect structures with PBEsol, and then, with r²SCAN, the best at each charge that the defect held. A relaxation stops, often at its first step in the second functional, once it is predicted to gain under 4 meV more in the first or 8 meV in the second, and that gain is counted. One that runs out of steps may have up to 50 meV left. The size correction (after Kumagai and Oba) uses a static permittivity of 8 to 27 by axis. Of two sites it is on the one that is lowest at a charge of −1, by 0.16 eV in PBEsol. Its other charges were started only there, and on another site its levels may differ.", "VASP then ran DD-RSH-CAM on four of the defect's structures and on the perfect cell, with the atoms held. Those are the states that were stable in r²SCAN or might become so, and the hybrid hasn't tested any other charge. The valence-band top is the perfect cell's highest level, moved by r²SCAN's step from its k-point to the true top, and the gap of 5.9 eV is DD-RSH-CAM's by our DFT code. These values leave out spin–orbit coupling, which narrows the ground state's gap by 0.05 eV. DD-RSH-CAM's share of exact exchange falls from 100% at short range to 28% at long range, which is the inverse of the crystal's electronic permittivity, and is half way between at 0.4 Å. Where a band edge is made of d levels whose shell isn't full, DD-RSH-CAM's gap can be far too wide: by 1 to 3 eV in the monoxides from MnO to NiO (Liu et al., 2020, J. Phys.: Condens. Matter 32, 015502). In our tests it is 0.7 eV too wide in TiO₂, whose shell is empty, and in LiCoO₂, whose cobalt has no moment, it is 6.5 eV where HSE06 gives 4.2.", "As the Fermi level rises through the gap, the defect's charge goes from +1 to 0, then −1. (+1/0) lies 2.14 eV above the valence-band top and 3.76 eV below the conduction-band bottom. (0/−1) lies 2.33 eV above the valence-band top and 3.57 eV below the conduction-band bottom.", "Counting from the valence-band top, the study from r²SCAN's energies, in HSE06's gap of 4.5 eV, has (+1/0) at 1.34 eV; (0/−1) at 1.36 eV. That puts (+1/0) 3.20 eV and (0/−1) 3.18 eV below HSE06's conduction-band bottom. That study's energy at a charge of 0 isn't plain r²SCAN's, whose self-interaction tends to spread a carrier. The trapped hole's energy is taken from its orbital, as calculated in the same structure without that carrier.", "At a charge of −1, it has 1 W at 1.83 Å, 1 F at 2.52 Å and 2 Ba at 2.80 to 2.91 Å, where F had 1 W at 2.12 Å, 1 F at 2.50 Å and 2 Ba at 2.65 to 2.97 Å, and lies 0.3 Å off the site. At a charge of 0, with one unpaired electron and 81% of the atoms' spin on one O, it has 1 W at 2.07 Å, 1 O at 2.50 Å, 1 F at 2.60 Å and 2 Ba at 2.71 to 2.92 Å, where F had 1 W at 2.12 Å, 1 F at 2.50 Å, 1 O at 2.60 Å and 2 Ba at 2.65 to 2.97 Å. At a charge of +1, it has 1 W at 1.76 Å, 1 F at 2.62 Å and 2 Ba at 2.79 to 3.09 Å, where F had 1 W at 2.12 Å, 1 F at 2.50 Å and 2 Ba at 2.65 to 2.97 Å.", "At a charge of +1, DD-RSH-CAM leaves a force of 1.8 eV/Å, net of any in the perfect cell, on an atom, so that state might gain up to some tenths of an eV by relaxing. With self-interaction taken out, the study in r²SCAN traps a hole 1.36 eV from the valence-band top, at a charge of 0. Methods can differ by half an eV or more on such a carrier, even on one structure.", "The charge 0 is stable by only 0.09 eV, which is within this method's error, so it may not be stable at all."], "on_the_method": {"known_error": "This sort of defect wasn't checked systematically, but donors' levels deeper than 0.1 eV were 0.4 eV from measured ones on average, and anion vacancies' 0.2 eV."}}, "run_times": {"this_property": ["Our DFT code, r²SCAN DFPT permittivity and Born charges with their ground state (40 atoms, 16 k-points, further k-points of its own for the field's response): 40 s on 16 vCPUs (AMD EPYC).", "Our DFT code, RPA@r²SCAN dielectric matrix at one q-point with its ground state (40 atoms, 2 k-points, 2,547 empty bands, 100 eV screening cutoff): 2.4 min on 16 vCPUs (AMD EPYC).", "Our DFT code, DD-RSH-CAM single point (40 atoms, 8 k-points): 3.2 min on 16 vCPUs (AMD EPYC 9R45).", "Our DFT code, DD-RSH-CAM's screened stand-in single point with band energies (40 atoms, 8 k-points, bands at 1 k-point): 4.5 min on 16 vCPUs (AMD EPYC).", "Our DFT code, r²SCAN single point (40 atoms, 16 k-points): 24 s on 4 vCPUs (AMD EPYC).", "Our DFT code, HSE06 single point with band energies (40 atoms, 8 k-points, bands at 1 k-point): 5.1 min on 16 vCPUs (AMD EPYC).", "Our DFT code, r²SCAN single point with band energies (40 atoms, 45 k-points, bands at 4 k-points): 18 s on 16 vCPUs (AMD EPYC).", "Our DFT code, r²SCAN DFPT Γ-point phonons, permittivity and Born charges with their ground state (40 atoms, 16 k-points, further k-points of its own for the field's response): 2.2 min on 16 vCPUs (AMD EPYC).", "pydefect, finite-size charge corrections, 20 runs: 2 to 4 s each on 4 vCPUs (AMD EPYC), summing to 59 s.", "Its runs, timed or not, include those on the perfect crystal, and the semilocal search for the defect's structures."]}}